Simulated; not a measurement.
{"formula": "TlSrFe2Br8", "space_group": "P1", "property": "band gap", "method": {"name": "HSE06, without phonons or spin–orbit coupling, but for the values that name the coupling", "program": "dft", "known_error": "In our tests on 44 magnetic insulators of 3d metals, HSE06 missed the measured gap, mostly an edge of absorption, by 0.7 eV on average, and was usually too wide."}, "notes": ["Those differ slightly, which adds to the error of any difference between the runs, and can by itself fail a check.", "Whether the gap is direct is judged in the zone of the magnetic cell, which is twice as large as the crystal's primitive cell and folds its bands.", "That is with the moments along c, and is only an estimate, since a magnet's band edges may be other states in the two methods.", "The remaining notes are on the crystal's structure and ground state.", "r²SCAN+U+rVV10 can choose the wrong magnetic order, or give one to a crystal that really has none.", "With a U, an order of the d orbitals can distort a crystal far more than it really does."], "caution": "The crystal's structure or ground state is in some doubt; see the notes after the results.", "values": {"band_gap_eV": 1.54, "gap_type": "direct", "least_direct_gap_eV": 1.54, "band_gap_with_spin_orbit_eV": 1.52, "sizes_of_the_largest_moments_within_atomic_spheres_μB": {"Fe": 3.91, "Br": 0.17}}, "structure": {"cell": {"a": 6.628, "b": 6.787, "c": 10.048, "alpha": 89.99, "beta": 89.09, "gamma": 63.16}, "sites": [["Tl", "1a", 0, 0, 0], ["Sr", "1a", 0.8641, 0.1121, 0.4337], ["Fe", "1a", 0.1588, 0.4681, 0.7086], ["Fe", "1a", 0.5956, 0.7378, 0.1709], ["Br", "1a", 0.1703, 0.8035, 0.6543], ["Br", "1a", 0.1738, 0.4388, 0.9384], ["Br", "1a", 0.2658, 0.0622, 0.2714], ["Br", "1a", 0.4652, 0.152, 0.6158], ["Br", "1a", 0.5472, 0.8297, 0.939], ["Br", "1a", 0.5907, 0.3813, 0.2083], ["Br", "1a", 0.8168, 0.4847, 0.629], ["Br", "1a", 0.9416, 0.7084, 0.276]], "relaxed_in": "r²SCAN+U+rVV10 (U = 2.5 eV on Fe)", "starting_structure": "a calculated one from the Alexandria database"}, "ground_state": {"method": "r²SCAN+U+rVV10", "program": "dft", "energy_above_hull_meV_per_atom": 84, "band_gap_eV": 0.98, "band_gap_with_spin_orbit_eV": 0.96, "magnetic_order": "antiferromagnetic"}, "notes_on_the_results": {"notes": ["The gap with spin–orbit coupling is HSE06's, less the 0.02 eV that the coupling takes from the gap in r²SCAN+U+rVV10 on this structure.", "The remaining notes are on the crystal's structure and ground state.", "The crystal's relaxation moved far from the starting structure.", "The crystal's relaxation began in space group P-3 with 12 atoms in the primitive cell, and didn't keep that symmetry."]}, "run_times": {"this_property": ["HSE06 single point with band energies (24 atoms, 8 k-points, bands at 4 k-points, spin-polarised): 91 s on 32 vCPUs (Intel Xeon).", "PBEsol+U single point (24 atoms, 4 k-points, spin-polarised): 35 s on 4 vCPUs (Intel Xeon).", "PBEsol+U single point (24 atoms, 4 k-points, spin-polarised): 17 s on 16 vCPUs (Intel Xeon).", "PBEsol+U search for the lowest filling of the orbitals (24 atoms, 4 k-points, spin-polarised, light settings): 76 s on 4 vCPUs (Intel Xeon).", "HSE06 single point with band energies (24 atoms, 8 k-points, bands at 4 k-points, spin-polarised): 21 min on 32 vCPUs (Intel Xeon).", "Together these used 12 vCPU-hours."]}}